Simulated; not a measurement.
{"formula": "PrMn4Al8", "space_group": "I4/mmm", "property": "plasma frequency and Fermi velocity", "method": {"name": "r²SCAN", "program": "Our DFT code and BoltzTraP2 26.3.1", "known_error": "In our tests on 28 metals, its plasma frequencies missed the measured ones by 13% in the median and were mostly too high, most of all in the magnets Fe and FeSn, at 1.7 and 2.6 times the measured."}, "notes": ["BoltzTraP2 interpolated the bands from 900 irreducible k-points. The sums over the Fermi surface are at 300 K, without spin–orbit coupling. The plasma frequency is Drude's, unscreened. All electrons are taken to have one mean free path λ, which isn't calculated. Correlations that make electrons heavier are left out.", "These are the figures of the magnetic order that is given, and can change much with that order.", "The remaining notes are on the crystal's structure and ground state.", "Pr is calculated as trivalent, with its 4f electrons held in the core, so their moment and levels are left out. Its PAW file is pslibrary's, regenerated with an added f projector that was set by agreement with VASP.", "A non-collinear magnetic order, of which none was calculated, may be lower.", "r²SCAN can give a metal moments that are too large, or that the real one lacks, and can choose the wrong order."], "caution": "The crystal's structure or ground state is in some doubt; see the notes after the results.", "values": {"plasma_frequency_eV": 2.6, "rms_fermi_velocity_1e5_m_per_s": 3.59, "resistivity_times_mean_free_path_1e-16_ohm_m2": 27.4, "lowest_plasma_frequency_eV": 2.42, "highest_plasma_frequency_eV": 2.93, "resistivity_times_mean_free_path_along_best_axis_1e-16_ohm_m2": 21.5, "resistivity_times_mean_free_path_along_worst_axis_1e-16_ohm_m2": 31.8}, "structure": {"cell": {"a": 8.999, "c": 5.128}, "sites": [["Pr", "2a", 0, 0, 0], ["Mn", "8f", 0.25, 0.25, 0.25], ["Al", "8i", 0.345, 0, 0], ["Al", "8j", 0.2753, 0.5, 0]], "relaxed_in": "r²SCAN", "starting_structure": "a calculated one from the Materials Project"}, "ground_state": {"method": "r²SCAN", "program": "our DFT code", "energy_above_hull_meV_per_atom": 14, "magnetic_order_without_4f_moments": "antiferromagnetic"}, "notes_on_the_results": {"notes": ["The plasma frequency is 2.42 eV in the ab plane and 2.93 along c, with a root mean square of 2.60. On their own k-mesh, these sums have 0.32 states per eV and atom at the Fermi level.", "The resistivity times λ is 31.8 × 10⁻¹⁶ Ω m² in the ab plane and 21.5 along c, with a harmonic mean of 27.4.", "The remaining notes are on the crystal's structure and ground state.", "Against the structure on which the magnetic orders were first compared, the lowest one's relaxation strains the crystal by up to 2.0% and shifts atoms by up to 0.04 Å."]}, "run_times": {"this_property": ["Our DFT code, r²SCAN single point with band energies, 11 runs (26 atoms, 324 k-points, spin-polarised): from 29 s (bands at 30 k-points) to 2.0 min (bands at 300 k-points) on 16 vCPUs (AMD EPYC), summing to 16 min.", "BoltzTraP2, band interpolation and Boltzmann transport, 5 runs (26 atoms): from 4 s (22 bands, 30 irreducible k-points) to 15 s (22 bands, 900 irreducible k-points) on 4 vCPUs (AMD EPYC), summing to 32 s.", "Together these used 4.4 vCPU-hours."]}}